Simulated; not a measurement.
{"formula": "Am2TiO3", "space_group": "Immm", "property": "relaxed structure and formation energy", "method": {"name": "r²SCAN+U (U = 1.4 eV on Ti)", "program": "dft", "known_error": "On oxides and halides with a U in our tests, it missed measured formation enthalpies by 0.03 eV per atom and volumes by 1% on average."}, "notes": ["DFT took every step of the relaxation. No distortion of lower symmetry was looked for, except any that an order of spins or orbitals brings, so the crystal may be unstable against one.", "The values with spin–orbit coupling rest on a further run, with no atom moved and the spins started along c. All the others leave it out. With Pa to Cm we haven't tested the coupling's effect on the formation energy against measurement, and it can differ much between functionals and between programs.", "The hull is built from a list of measured and predicted phases of these elements, in the same method. Most of those were relaxed by a learned potential and then loosely by DFT, which in a few left the potential's cell as it was.", "The energies of the metals with a U, and of O₂, F₂ and Cl₂, each have a shift that is fitted to measured formation enthalpies.", "The density takes Am's mass number as 243.", "A label such as O1 counts that element's sites, in the structure's order.", "Our list of phases has no other structure of this formula, so none was compared.", "Nearly all the compounds of Am from which the hull is built are copies of like elements' compounds, so a missing competing phase is likelier than usual.", "A partly filled 5f shell has several states in r²SCAN, and a calculation can end in one that is up to 0.1 eV per atom above the lowest, with another gap and another ranking of the magnetic orders. In our tests, r²SCAN's volumes for metals with moments on americium ran from 4 to 15% too large. In our tests against measurement, r²SCAN bound trivalent americium too weakly, by about 0.8 eV for each Am atom, and tetravalent by 0.4. So it can make americium divalent where it really isn't.", "The moments on americium are the spins alone, without the orbital moment. In trivalent americium, the usual kind, the orbital moment cancels the spin, so americium may really have no moment.", "Americium has no stable isotope, so this crystal is radioactive.", "r²SCAN+U can choose the wrong magnetic order, or give one to a crystal that really has none."], "caution": "Some of these results are doubtful; see the notes after them.", "structure": {"cell": {"a": 3.58, "b": 3.933, "c": 12.57}, "sites": [["Am", "4i", 0, 0, 0.354], ["Ti", "2a", 0, 0, 0], ["O", "2d", 0.5, 0, 0.5], ["O", "4i", 0, 0, 0.1588]], "relaxed_in": "r²SCAN+U (U = 1.4 eV on Ti)", "before_relaxation": {"source": "a guess, made by putting other elements into another crystal's structure, with its cell estimated from like compounds, by learned potentials and a fit to DFT's volumes", "space_group": "Immm", "cell": {"a": 3.508, "b": 3.902, "c": 12.594}, "sites": [["Am", "4i", 0, 0, 0.3525], ["Ti", "2a", 0, 0, 0], ["O", "2d", 0.5, 0, 0.5], ["O", "4i", 0, 0, 0.1589]]}}, "values": {"formation_energy_eV_per_atom": -2.809, "energy_above_hull_meV_per_atom": 38, "band_gap_eV": 0.0, "states_at_fermi_level_per_eV_per_atom": 0.25, "unenhanced_sommerfeld_coefficient_mJ_per_K2_per_mol_of_atoms": 0.58, "density_g_per_cm3": 10.92, "volume_Å3_per_atom": 14.75, "magnetic_order": "antiferromagnetic", "kind_of_order_is_decided_in_this_method": true, "net_moment_μB_per_formula_unit": 0.0, "formation_energy_with_spin_orbit_eV_per_atom": -2.79, "band_gap_with_spin_orbit_eV": 0.0, "states_at_fermi_level_with_spin_orbit_per_eV_per_atom": 0.45, "dimensions_of_bonding": 3, "is_polar": false, "nearest_neighbours_Å": {"Ti–O": 1.97, "Am–O": 2.45}, "neighbours": {"Am": "7 O (1 at 2.45, 2 at 2.56 and 4 at 2.66 Å) and 4 Ti at 3.23 Å", "Ti": "4 O (2 at 1.97 and 2 at 2.00 Å) and 8 Am at 3.23 Å", "O1": "2 Ti at 1.97 Å (180° apart) and 4 Am at 2.56 Å", "O2": "1 Ti at 2.00 Å and 5 Am (1 at 2.45 and 4 at 2.66 Å)"}, "shortest_distances_of_other_pairs_Å": {"Am–Am": 3.58, "Ti–Ti": 3.58}, "lowest_mixture_of_other_formulas": [{"formula": "Am3Ti2O7", "space_group": "Cmcm", "share_of_atoms": 0.5, "formation_energy_eV_per_atom": -3.278, "structure_is_by_analogy": true}, {"formula": "AmO", "space_group": "P6_3mc", "share_of_atoms": 0.417, "formation_energy_eV_per_atom": -2.901, "structure_is_by_analogy": true}, {"formula": "Ti", "share_of_atoms": 0.083}], "energy_above_that_mixture_meV_per_atom": 38}, "notes_on_the_results": {"notes": ["The states at the Fermi level are averaged over about 0.1 eV. Its bands overlap so little that this average may be what gives it most of them, so they and the Sommerfeld coefficient are only rough.", "Through its 7 O, Am shares faces with 2 Am, edges with 7 Am and 4 Ti, and corners with 6 Am and 1 Ti. Through its 4 O, Ti shares edges with 8 Am, and corners with 2 Am and 2 Ti (Ti–O–Ti 180°).", "The formation energy is relative to distorted double hcp Am (antiferromagnetic in r²SCAN, unlike the real metal), Ti's fitted energy and O₂'s fitted energy.", "The relaxed crystal is itself among the listed phases, one built by analogy with a form of Eu₂TiO₃.", "The lowest calculated mixture of competing phases rests on the fitted energy of Ti, with which that metal's compounds are usually off by 0.1 eV for each of its atoms, and seldom by over 0.3. Alloys and other metal-rich compounds of Ti are left out in r²SCAN+U, and one of them might lower the mixture.", "In its magnetic order, a distortion strains the crystal by up to 0.2% and shifts atoms by up to 0.01 Å, which is averaged out in the structure that is given.", "Occupations of the d shells' natural orbitals, out of 1 for each spin, with U = 1.4 eV on Ti: Ti, majority 0.43, 0.32, 0.24, 0.16, 0.11 and minority 0.43, 0.32, 0.24, 0.14, 0.09.", "It has no gap, as the valence and conduction bands overlap, by at least 0.17 eV. DFT can miss strong correlation in the 5f bands of americium, so the real states at the Fermi level may be quite different.", "With spin–orbit coupling any gap is at most 0.01 eV.", "The crystal comes out as a metal with its U, which suits insulators: a U favours moments, and an order of charges or orbitals that would open a gap can be missed."]}, "run_times": {"relaxation_and_ground_state": ["r²SCAN+U single point, 10 runs (spin-polarised): from 17 s (6 atoms, 144 k-points) to 1.7 min (6 atoms, 972 k-points) on 4 vCPUs (Intel Xeon), summing to 7.0 min.", "r²SCAN+U single point, 11 runs (spin-polarised): from 12 s (12 atoms, 144 k-points, light settings) to 57 s (12 atoms, 588 k-points) on 16 vCPUs (Intel Xeon), summing to 4.6 min.", "r²SCAN+U search for the lowest filling of the orbitals (6 atoms, 32 k-points, spin-polarised, light settings): 25 s on 4 vCPUs (AMD EPYC).", "r²SCAN+U relaxation, 2 runs (spin-polarised): 61 s (6 atoms, 480 k-points, 7 steps) and 2.1 min (12 atoms, 240 k-points, 8 steps) on 16 vCPUs (Intel Xeon).", "r²SCAN+U single point with band energies, 3 runs (12 atoms, 588 k-points, spin-polarised): from 48 s (bands at 15 k-points) to 2.3 min (bands at 23 k-points) on 16 vCPUs (Intel Xeon), summing to 5.2 min.", "r²SCAN+U single point with density of states (12 atoms, 108 k-points, 864-point k-mesh for the density of states, spin-polarised): 85 s on 16 vCPUs (Intel Xeon).", "r²SCAN+U+SOC single point with density of states (12 atoms, 108 k-points, 864-point k-mesh for the density of states): 21 min on 16 vCPUs (Intel Xeon).", "r²SCAN+U+SOC single point with band energies (12 atoms, 108 k-points, bands at 13 k-points): 4.5 min on 16 vCPUs (Intel Xeon).", "Together these used 11 vCPU-hours."]}}